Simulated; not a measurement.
{"formula": "BaPb2IF5", "space_group": "P4/nmm", "property": "refractive index and optical absorption", "method": {"name": "r²SCAN with spin–orbit coupling, by independent particles, with the shift that would give HSE06's gap without the coupling, and without excitons, local fields or phonons", "program": "dft", "known_error": "In our tests it missed 15 measured gaps of compounds of Tl, Pb or Bi by 0.4 eV on average, mostly too low, and eight refractive indices were 4% too high."}, "notes": ["Each transition is smeared by 0.1 eV, which limits how well an onset is placed.", "In our tests on five halides of Tl or Pb, HSE06's gap with the coupling was 0.4 to 1.0 eV narrower than the measured one.", "The remaining notes are on the crystal's structure and ground state.", "Without spin–orbit coupling, the gap in r²SCAN of a halide of Tl or Pb is typically about 10% too narrow.", "With spin–orbit coupling a gap in r²SCAN is usually too narrow, so it needn't be nearer the real one than the gap without."], "structure": {"origin_choice": 2, "cell": {"a": 6.05, "c": 10.006}, "sites": [["Ba", "2a", 0.75, 0.25, 0], ["Pb", "2c", 0.25, 0.25, 0.2629], ["Pb", "2c", 0.25, 0.25, 0.6961], ["I", "2b", 0.75, 0.25, 0.5], ["F", "2c", 0.25, 0.25, 0.0344], ["F", "8j", 0.0141, 0.0141, 0.8222]], "relaxed_in": "r²SCAN", "starting_structure": "a calculated one from the Materials Project"}, "values": {"refractive_index_at_long_wavelengths": 2.02, "electronic_permittivity": 4.07, "refractive_index_at_589_nm": 2.1, "refractive_index_at_589_nm_by_polarisation": {"across c": 2.14, "along c": 2.04}, "birefringence_at_long_wavelengths": 0.066, "birefringence_at_589_nm": 0.092, "abbe_number": 15, "onset_of_direct_absorption_at_1_per_μm_eV": 3.57, "onset_above_band_gap_eV": 0.16, "onset_of_direct_absorption_at_10_per_μm_eV": 3.95, "direct_absorption_at_589_nm_per_μm": 0, "efficiency_of_an_ideal_solar_cell_0.5_μm_thick_by_direct_absorption_percent": 0.9}, "ground_state": {"method": "r²SCAN", "program": "dft", "energy_above_hull_meV_per_atom": 0, "magnetic_order": "none"}, "notes_on_the_results": {"notes": ["Every transition is moved up by 0.44 eV, which without the coupling would make the least direct gap 4.17 eV, as in HSE06. The coupling narrows r²SCAN's least direct gap by 0.62 eV, to 3.11 eV, which the shift makes 3.56 eV. It narrows r²SCAN's band gap by 0.46 eV, and the same change turns the 3.87 eV in HSE06 into 3.41 eV.", "Some polarisation reaches 1 per μm at 3.56 eV, and at 3.83 eV all of them do, a spread of 0.28 eV. By axis, it is first reached at 3.56 eV across c and 3.83 eV along c.", "Up to 11 eV, the mean ε₂, smoothed, has peaks of 4.2 at 4.8 eV, 3.9 at 5.4 eV, 4.6 at 6.2 eV and 5.4 at 6.9 eV.", "Without the coupling, by the same functional and shift, absorption would reach 1 per μm at 4.18 eV, which is 0.31 eV above its band gap of 3.87 eV; the index at 589 nm would be 2.05; the Abbe number would be 20.2; a film's efficiency would be 0.0%."]}, "run_times": {"this_property": ["r²SCAN single point, 2 runs (18 atoms): 18 s (36 k-points) and 22 s (100 k-points) on 4 vCPUs (AMD EPYC).", "HSE06 single point with band energies (18 atoms, 18 k-points, bands at 5 k-points): 32 s on 16 vCPUs (AMD EPYC).", "r²SCAN+SOC single point with band energies (18 atoms, 36 k-points, with a search for the band edges over many further k-points): 19 s on 16 vCPUs (AMD EPYC).", "r²SCAN+SOC single point with independent-particle optics (18 atoms, 75 k-points, 4,800-point k-mesh for the optics, 162 empty bands): 98 min on 32 vCPUs (Intel Xeon).", "r²SCAN single point with independent-particle optics (18 atoms, 75 k-points, 4,800-point k-mesh for the optics, 81 empty bands): 6.1 min on 16 vCPUs (AMD EPYC).", "r²SCAN single point with independent-particle optics (18 atoms, 75 k-points, 81 empty bands): 8.9 min on 4 vCPUs (AMD EPYC).", "Together these used 55 vCPU-hours."]}}